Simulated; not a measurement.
{"formula": "MgV2O4", "space_group": "I4_1/a", "property": "barrier to an ion's migration", "of": {"ion": "Mg", "charge": 2, "mechanism": "interstitial", "path": "the easiest that leads in all three directions"}, "method": {"name": "r²SCAN+U (U = 1 eV on V) in a supercell, on paths from nudged elastic bands in the learned potential PET-OMat", "program": "The DFT code, with UPET 0.3.1 and ASE 3.30 for the paths", "known_error": "For insulators' own interstitials we have compared only four barriers with measurements, and plain r²SCAN was 0.2 to 0.4 eV too low for F in three fluorites, and 0.06 for Ag in AgBr; none of those tests was on a magnet."}, "notes": ["The barrier is the least energy, above the lowest form of one isolated interstitial, at which the hops that were found join into one network in three directions. The energy to make the interstitial, its binding to other defects, and zero-point motion are left out.", "The supercell has 56 atoms and repeats every 8.5 Å, with the crystal's lattice held. The interstitial is made by adding Mg²⁺, against a uniform background charge, so no polaron goes with it.", "The potential's own figures and the hops' lengths come from structures that the learned potential PET-OMat relaxed and DFT didn't. The potential was trained on PBE, and has no notion of charge.", "Within one search, any second potential only recalculates the energies, with no atom moved, and its figures aren't given here.", "The search follows a limited number of forms and hops, and can miss a lower path.", "Fixed settings of the search for hops, unless a run says otherwise: BFGS relaxes the defect's forms to 0.015 eV/Å or for 150 steps, whichever comes first. Each hop is first relaxed halfway along, in up to 5 of the roomiest ways past the atoms in between. Only hops that may bear on a barrier, and a few more, get a band, by one of those ways. Another way gets one only if its middle lies below that band's top, so a lower way can be missed. A band starts with 5 to 9 images between its ends, and has springs of 1 eV/Å² and the improved tangent. FIRE moves it to 0.3 eV/Å or for 25 steps, and then, with its top image climbing and looser limits for the others, to 0.04 eV/Å or for 80 steps. A band that passes a resting place is split there. A top image that hasn't settled is then moved on its own, by BFGS. A hop is given up if its ends relax to other places, if over 0.12 eV/Å is left on its top image, or if an atom jumps over 2.2 Å between images. In a larger cell BFGS relaxes each form and saddle to 0.01 eV/Å or for 110 steps, with a saddle kept from moving along its unstable mode, or along its band if none is found. It counts as lost there if its fastest atom's distance to one of its 4 nearest neighbours changes by over 0.3 Å. Any band still running 120 minutes into the search is stopped, and so is any relaxation at 180 minutes.", "Fixed settings of the denser bands in PET-OMat: up to 12 hops that still have no saddle, and may decide the easiest path or the barrier that was asked for, get such bands from two starts, and keep the lower. Those have 7 to 35 images between their ends, whatever number the run has set, and springs of 5 eV/Å². FIRE moves them whole for up to 250 steps, and only then do their top images climb, by BFGS. They are given up 220 minutes into the search, and in this potential the search's other two limits on time are 180 minutes longer than usual.", "Fixed settings of DFT's correction of a hop: it takes up to 10 quasi-Newton steps, which start from the potential's force constants and move no atom over 0.2 Å. They end once the next is predicted to change the energy by under 0.02 eV, or 0.06 after the last that is allowed, and that change is added. A saddle whose first forces reach 0.15 eV/Å (rms) is also tested by a step off it, if any step is left.", "The remaining notes are on the crystal's structure and ground state.", "In our tests on oxides, the gap in r²SCAN with a U missed measured ones by 0.5 eV on average, and was about as often too wide as too narrow.", "r²SCAN+U can choose the wrong magnetic order, or give one to a crystal that really has none.", "With a U, an order of the d orbitals can distort a crystal far more than it really does."], "caution": "Some of these results are doubtful; see the notes after them.", "values": {"barrier_in_all_three_directions_eV": 0.46, "hops_calculated_in_DFT": [{"between": "form A and form A", "atoms_move_in_step": false, "atoms_move_by_Å": [1.48, 1.47], "saddle_above_the_lowest_form_eV": 0.31}, {"between": "form B and form B", "atoms_move_in_step": false, "atoms_move_by_Å": [1.48, 1.48], "saddle_above_the_lowest_form_eV": 0.41}, {"between": "form B and form C", "atoms_move_in_step": false, "atoms_move_by_Å": [1.5, 1.48], "saddle_above_the_lowest_form_eV": 0.46}, {"between": "form A and form C", "atoms_move_in_step": false, "atoms_move_by_Å": [1.5, 1.48], "saddle_above_the_lowest_form_eV": 0.46}, {"between": "form A and form B", "atoms_move_in_step": false, "atoms_move_by_Å": [1.48, 1.47, 0.79], "saddle_above_the_lowest_form_eV": 0.46}, {"between": "form A and form B", "atoms_move_in_step": false, "atoms_move_by_Å": [1.48, 1.48, 0.79], "saddle_above_the_lowest_form_eV": 0.58}], "energy_above_the_lowest_form_eV": {"form A": 0.0, "form B": 0.11, "form C": 0.18}, "neighbours_of_the_ion_that_moves_fastest_at_the_saddle": {"at_the_limiting_saddle": "3 O at 1.83 to 1.94 Å and 1 Mg at 2.56 Å", "nearest_other_atom_there": "O at 2.67 Å", "nearest_O_there_had_they_not_moved": "1.67 to 1.96 Å"}, "by_the_learned_potential_alone": {"barrier_in_all_three_directions_without_size_correction_eV": null, "energies_along_the_limiting_hop_without_size_correction_eV": [0.03, 0.18, 0.35, 0.28, 0.19, 0.31, 0.42, 0.27, 0.15]}}, "structure": {"origin_choice": 2, "cell": {"a": 5.991, "c": 8.342}, "sites": [["Mg", "4a", 0, 0.25, 0.125], ["V", "8d", 0, 0, 0.5], ["O", "16f", 0.0083, 0.0189, 0.7396]], "relaxed_in": "r²SCAN+U (U = 1 eV on V)", "starting_structure": "a measured one from the Crystallography Open Database"}, "ground_state": {"method": "r²SCAN+U", "program": "dft", "energy_above_hull_meV_per_atom": 0, "magnetic_order": "antiferromagnetic"}, "notes_on_the_results": {"notes": ["As the potential relaxes it in this supercell, without DFT, the interstitial can rest in several forms. Form A is a pair of Mg atoms 2.59 Å apart, in place of one on a site of Mg. Form B, which is 0.02 eV higher, is a pair of Mg atoms 2.58 Å apart, in place of one on a site of Mg. Form C, which is 0.16 eV higher, is a pair of Mg atoms 2.57 Å apart, in place of one on a site of Mg.", "The barrier isn't corrected for the strain between the defect and its periodic copies, which is often worth 0.1 eV. The potential's correction, from a cell of 280 atoms (15.8 Å), wasn't applied, since its energies shift there against each other by up to 0.15 eV, which is more than strain would explain, so the cell's size may matter more than usual. With the larger cell's energies, the potential's own barrier would go from 0.42 to 0.32 eV. No elastic band was run there, and its forms and saddles were only relaxed again, so one of them may have turned into another.", "In the potential, and before any correction for the cell's size, the limiting hop has a resting place on the way, 0.23 eV below the saddle.", "The supercell's net moment is 0.0 μB with the interstitial at rest, and 0.0 at the saddle. Each was started from one pattern of spins, and other states of the spins or orbitals, which weren't searched, could shift the barrier.", "On the potential's interstitial and saddle, r²SCAN+U found forces of 0.26 eV/Å (rms). Relaxing them in r²SCAN+U moved atoms by up to 0.08 Å. That took 2 steps for the interstitial and 1 step for the saddle.", "Of 10 candidate hops, the potential has a finished band for 7. With no correction for the cell's size, it has the limiting hop's top at 0.42 eV. The lowest hop that this calculation left to the potential is one from form A to form B, of 2.31 Å along a, with its top at 0.86 eV. Those with no finished band include one from form A to form B, of 2.30 Å along a, whose roughly relaxed middle lies at 0.83 eV.", "The easiest path, which crosses the crystal along c, takes 0.31 eV, by a calculation that rests partly on structures which only the potential relaxed.", "The potential's own barrier has no value, since the interstitial's forms shift against each other by 0.15 eV between supercells of 56 and 280 atoms. Taken as they stand, its energies give 0.42 eV in this supercell. PET-OMat learned the oxides and fluorides of V with a Hubbard U. PET-OMat takes no spins as input, and learned mostly from parallel ones.", "The remaining notes are on the crystal's structure and ground state.", "The crystal's relaxation began in space group Fd-3m with 14 atoms in the primitive cell, and didn't keep that symmetry."]}, "run_times": {"this_property": ["The learned potential PET-OMat, relaxations and nudged elastic bands for an interstitial's hops, then single points of the smaller cell in MACE-MPA-0 (57 atoms, at least 7 paths, minima and saddles relaxed again with 281 atoms): 8.2 min on 16 vCPUs (AMD EPYC).", "The learned potential PET-OMat, finite-difference Hessian to precondition DFT's steps, 9 runs (57 atoms): 32 to 51 s each on 4 vCPUs, summing to 6.1 min.", "r²SCAN+U single point, 3 runs (57 atoms, 1 k-point, spin-polarised, charged cell): 21 s to 2.3 min each on 16 vCPUs (Intel Xeon), summing to 3.2 min.", "r²SCAN+U single point, 27 runs (57 atoms, 1 k-point, spin-polarised, charged cell): 32 to 57 s each on 4 vCPUs (AMD EPYC), summing to 21 min.", "Together these used 4.8 vCPU-hours."]}}